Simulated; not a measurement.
{"formula": "VNiRhZn", "space_group": "P4mm", "property": "electric field gradients and quadrupole couplings", "method": {"name": "r²SCAN", "program": "our DFT code", "known_error": "In our tests on 74 crystals, none a known magnet or with a U, 83 quadrupole couplings lay typically 10% from the measured ones, but small ones can be far off, and in four salts with nearly degenerate d orbitals Fe's Mössbauer splittings were mostly 1.6 to 3 times too large."}, "notes": ["The gradients are for atoms at rest. Vzz is the tensor's principal value of largest size. A coupling is the size of eQVzz/h, for the isotope's tabulated quadrupole moment Q (Stone, IAEA, INDC(NDS)-0833, 2021).", "The gradient at Ni is less sure than the known error says. In our repeats of gradients over 0.3 × 10²¹ V/m² that passed our other checks, our DFT code's and VASP's sizes differed by over a quarter at 17 of 48 sites of Ni and 12 of 44 of Ir, against 4% of all others.", "The gradients are those of the magnetic state, whose order, uneven filling of the orbitals or slight distortion can give a site a gradient or an asymmetry that the structure's symmetry forbids. Where it makes a site's atoms differ, the largest is given. An NQR line leaves out the hyperfine field of that order, which would split it.", "The remaining notes are on the crystal's structure and ground state.", "r²SCAN can give a metal moments that are too large, or that the real one lacks, and can choose the wrong order."], "caution": "Some of these results are doubtful; see the notes after them.", "values": {"sites": {"V": {"Vzz_1e21_V_per_m2": 1.92, "asymmetry": 0.0, "Vzz_axis": "along c", "isotope": "51V", "quadrupole_coupling_size_MHz": 2.42, "highest_NQR_line_MHz": 0.518}, "Ni": {"Vzz_1e21_V_per_m2": -1.28, "asymmetry": 0.0, "isotope": "61Ni", "quadrupole_coupling_size_MHz": 5.01, "highest_NQR_line_MHz": 2.5}, "Rh": {"Vzz_1e21_V_per_m2": -1.93, "asymmetry": 0.0}, "Zn": {"Vzz_1e21_V_per_m2": -1.89, "asymmetry": 0.0, "isotope": "67Zn", "quadrupole_coupling_size_MHz": 5.59, "highest_NQR_line_MHz": 1.68}}}, "structure": {"cell": {"a": 2.929, "c": 5.95}, "sites": [["V", "1a", 0, 0, 0], ["Ni", "1b", 0.5, 0.5, 0.2452], ["Rh", "1b", 0.5, 0.5, 0.7528], ["Zn", "1a", 0, 0, 0.4782]], "relaxed_in": "r²SCAN", "starting_structure": "a calculated one from the Alexandria database"}, "ground_state": {"method": "r²SCAN", "program": "our DFT code", "energy_above_hull_meV_per_atom": 53, "magnetic_order": "ferromagnetic", "kind_of_order_is_decided_in_this_method": false}, "notes_on_the_results": {"notes": ["By Löwdin's projections, V's d orbitals hold 3.89 electrons, and dxy + dx²−y² − (dxz + dyz)/2 − dz² is +0.10, with z along the axis of Vzz. These counts move charge from anions to cations, so they compare only between sites with like neighbours, and to about 0.03 electron. A positive imbalance makes Vzz more positive, but uneven p orbitals, which aren't counted, often outweigh it.", "At Ni, Rh and Zn, a coarser mesh of k-points may change the gradient by up to a quarter, or by 0.04 × 10²¹ V/m² where it is small.", "The remaining notes are on the crystal's structure and ground state.", "The crystal's relaxation moved far from the starting structure.", "The magnetic order is undecided, since the lowest states are too close to rank with confidence."]}, "run_times": {"this_property": ["Our DFT code, r²SCAN single point with electric field gradients, 2 runs (4 atoms, spin-polarised): 45 s (7,744 k-points) and 3.1 min (18,772 k-points) on 16 vCPUs.", "Our DFT code, r²SCAN single point (4 atoms, 4,096 k-points, spin-polarised): 2.9 min on 4 vCPUs (Intel Xeon).", "Together these used 73 vCPU-minutes."]}}